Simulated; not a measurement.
{"subject": "Segregation of P in place of Mo to the coincidence interface of tetragonal MoSi2(110) with Ta-terminated WC-type TaN(0001)", "series": ["Guests in place of Mo at the coincidence interface of tetragonal MoSi2(110) with Ta-terminated WC-type TaN(0001), in which the guest changes", "P in place of Mo at the interfaces of MoSi2 (C11b), in which the other material or the faces that meet changes"], "method": "Plane-wave PAW r²SCAN, at a cutoff of 510 eV, with no spin–orbit coupling, zero-point energy or entropy. The periodic cell has 135 sites and one guest for every 0.71 nm² of the interface, 9.0 Å from its images. Its size is fixed, and its second interface, whose atoms are held, is 13.6 Å away across the MoSi2. The learned potential PET-MAD proposed forms at the interface from 45 starts. r²SCAN relaxed 4 of those forms, mostly the likeliest to be lowest. The perfect crystal, in a cell of 81 sites, was searched likewise. Throughout, the perfect crystal included, the guest replaces one Mo atom. It may prefer another sort of site, which isn't compared here. A guest beside a vacancy wasn't tried, and a large one may lie lower there. Nor was it tried on the sites of the TaN or inside that, where it may lie lower. Relaxations ran to 0.015 eV/Å, looser than the program's default, on 6 k-points with a Gaussian smearing of 0.25 eV. Each energy is a single point on 34 k-points, at a smearing of 0.15 eV, with a search for lower electronic states, extrapolated to no smearing. In those the program solves a few k-points and interpolates to the rest, which isn't its default, and the search's trials take a coarser mesh. The other cells' meshes are about as dense. The other methods are such single points on r²SCAN's lowest structures, scaled to their own volume of MoSi2: PBEsol (480 eV, lengths × 0.9978) and RPBE (480 eV, lengths × 1.0101). Neighbours are an element's atoms up to 1.25 times as far as its nearest. A segregation energy is a form's energy less that of the guest's lowest form in the perfect crystal, so a negative one means that the interface binds it. The perfect crystal's lowest form was also relaxed in r²SCAN in a cell of 432 sites. That changes its lowest energy by -0.09 eV in r²SCAN, -0.07 eV in PBEsol and -0.07 eV in RPBE, and the segregation energies count from there. Whether the guest would dissolve or precipitate isn't tested.", "known_errors": "In our tests on 6 cases at interfaces, twice the area moved the lowest segregation energy by 0.04 eV on average (8% of the mean size, and at most 0.11 eV), and the change in the work of separation by 0.07 eV on average (8% of the mean size, and at most 0.18 eV). Harder searches on other potentials found a form over 0.05 eV lower, in the bulk or at the interface, in none of 20 random cases, and on the faces in 4 of 20. None of those tests had a compound wire or SiO2. In MoSi2 and WSi2 a defect's energy can converge slowly with the cell's size. So a weak binding's sign may differ at a lower coverage. ", "lab_check": "Too few measurements could be compared to pass or fail our segregation energies at interfaces. Against the only one, a loosely measured enthalpy at Al's interface with Al₂O₃, r²SCAN bound the guest too weakly, by 57% of the measured size.", "clean_interface": {"method": "r²SCAN", "surface_cells_of_wire_and_partner": [4, 9], "angle_between_their_shortest_lattice_vectors_deg": 0.1, "wire_strain_percent": 0, "partner_principal_strains_percent": [2.8, 2.5], "wire_thickness_A": 13.6, "partner_thickness_A": 11.0, "wire_atoms_in_a_full_layer": 12, "wire_atoms_added_at_the_interface": 0, "wires_outer_layers": [{"atoms": 12, "spacing_from_the_partners_first_layer_A": 2.36}], "pairs_across_the_interface": {"Mo-N": {"shortest_A": 3.85}, "Mo-Ta": {"shortest_A": 2.56, "within_3.89_A": {"pairs_per_nm2": 24.0, "mean_A": 3.26}}, "Si-N": {"shortest_A": 3.72}, "Si-Ta": {"shortest_A": 2.53, "within_3.37_A": {"pairs_per_nm2": 25.4, "mean_A": 2.82}}}, "work_of_separation_J_m2": 4.58, "work_of_parting_one_layer_within_the_wire_J_m2": 3.77, "found_by": "learned potentials' searches over translations and the number of the wire's formula units, with the lowest forms relaxed in r²SCAN. The orientation and termination were chosen, and the interface was kept sharp."}, "in_the_perfect_crystal": [{"form": "in place of Mo", "r²SCAN": {"site_without_the_guest": {"neighbours": "10 Si at a mean 2.60 Å and 4 Mo at a mean 3.20 Å", "Voronoi_volume_A3": 13.3}, "guest_off_that_site_A": 0.73, "guest_to_neighbours_A": {"Si": [2.26, 2.26, 2.3, 2.69, 2.69], "Mo": [2.69, 3.33, 3.33]}, "guest_Voronoi_volume_A3": 13.8, "largest_move_of_the_host_A": 0.18, "guest_Bader_charge_e": -1.48}}], "at_the_interface": [{"form": "in place of Mo, 1.6 Å from the plane (the roomiest site)", "such_places_per_nm2": 1.41, "r²SCAN": {"site_without_the_guest": {"neighbours": "8 Si at a mean 2.63 Å, 1 Ta at a mean 2.56 Å and 2 Mo at a mean 3.19 Å", "Voronoi_volume_A3": 14.4}, "guest_off_that_site_A": 0.77, "guest_to_neighbours_A": {"Si": [2.31, 2.39, 2.46, 2.63, 2.71], "Mo": [2.6], "Ta": [2.69]}, "guest_Voronoi_volume_A3": 14.7, "largest_move_of_the_host_A": 0.46, "guest_Bader_charge_e": -1.37, "segregation_energy_eV": -3.91}}, {"form": "in place of Mo, 0.7 Å from the plane", "such_places_per_nm2": 1.41, "r²SCAN": {"site_without_the_guest": {"neighbours": "8 Si at a mean 2.61 Å, 3 Ta at a mean 3.04 Å and 2 Mo at a mean 3.20 Å", "Voronoi_volume_A3": 14.2}, "guest_off_that_site_A": 0.88, "guest_to_neighbours_A": {"Si": [2.25, 2.33, 2.78, 2.8], "Ta": [2.44, 2.5, 2.66]}, "guest_Voronoi_volume_A3": 14.3, "largest_move_of_the_host_A": 0.24, "guest_Bader_charge_e": -1.58, "segregation_energy_eV": -2.48}}, {"form": "in place of Mo, 0.5 Å from the plane", "such_places_per_nm2": 1.41, "r²SCAN": {"site_without_the_guest": {"neighbours": "8 Si at a mean 2.59 Å, 3 Ta at a mean 3.07 Å and 2 Mo at a mean 3.17 Å", "Voronoi_volume_A3": 14.2}, "guest_off_that_site_A": 1.08, "guest_to_neighbours_A": {"Si": [2.17, 2.34], "Ta": [2.37, 2.44, 2.6]}, "guest_Voronoi_volume_A3": 14.5, "largest_move_of_the_host_A": 0.24, "guest_Bader_charge_e": -1.58, "segregation_energy_eV": -2.44}}, {"form": "in place of Mo, 0.7 Å from the plane", "such_places_per_nm2": 1.41, "r²SCAN": {"site_without_the_guest": {"neighbours": "8 Si at a mean 2.61 Å, 3 Ta at a mean 3.01 Å and 2 Mo at a mean 3.20 Å", "Voronoi_volume_A3": 14.2}, "guest_off_that_site_A": 0.89, "guest_to_neighbours_A": {"Si": [2.27, 2.37, 2.67], "Ta": [2.47, 2.48, 2.56]}, "guest_Voronoi_volume_A3": 14.4, "largest_move_of_the_host_A": 0.29, "guest_Bader_charge_e": -1.48, "segregation_energy_eV": -2.41}}], "lowest_form": {"segregation_energy_eV": {"r²SCAN": -3.91, "PBEsol": -3.56, "RPBE": -3.4}, "agreement": "The methods agree on the sign. In r²SCAN, PBEsol and RPBE the interface binds the guest. They span 0.51 eV, or 13% of the largest."}, "cohesion": {"method": "The cell is parted between its two materials by 13 Å of vacuum, with a dipole correction, and relaxed. The change in the work of separation is the guest's energy on the faces less that in its lowest form at the interface (Rice and Wang's measure), so a positive one strengthens it and a negative one embrittles it. This is ideal brittle parting, with no plasticity, and it matters only as far as the guest gathers there. r²SCAN relaxed 3 forms on the faces, all but one from the potential. The two materials stay joined at the cell's second interface.", "lab_check": "This sort missed its lab check, of the sign of a guest's effect on adhesion. With the guest in the lowest form that counted on either face, r²SCAN (in some cases r²SCAN+rVV10) had the right sign in 12 of 13 cases where it lowers a measured adhesion, and in 6 of 11 where it raises one (3 of 11 before we found values on oxides' faces unsound, and stopped counting them). With the guest kept on the wire's face those were 9 of 13 and 9 of 11. Most of the measurements are loose, and a bare face can be far more reactive than a real one.", "doubts": ["Some of these results are doubtful; see the notes after them."], "with_the_guest_on_the_face_of_the_wire": {"form": "1.7 Å beyond the outermost plane of the face of MoSi2, with one Mo site left empty 3.2 Å away", "r²SCAN": {"site_without_the_guest": {"neighbours": "8 Si at a mean 2.58 Å and 2 Mo at a mean 3.15 Å"}, "guest_off_that_site_A": 3.2, "guest_to_neighbours_A": {"Si": [2.21, 2.21], "Mo": [2.65]}, "largest_move_of_the_host_A": 0.1, "guest_Bader_charge_e": -1.33, "change_in_work_function_eV": 0.7, "segregation_energy_eV": -5.68}, "change_in_work_of_separation_eV_per_guest": {"r²SCAN": -1.77, "PBEsol": -1.47, "RPBE": -1.74}, "at_this_coverage": {"r²SCAN": {"J_m2": -0.4, "percent_of_the_clean_work": -8.7}}, "agreement": "The methods agree on the sign. In r²SCAN, PBEsol and RPBE it lowers the work of this parting, which isn't the easiest. They span 0.30 eV, or 17% of the largest."}, "with_the_guest_on_the_face_of_the_other_material": {"form": "1.8 Å beyond the outermost plane of the face of TaN, with one Mo site left empty on the other face", "r²SCAN": {"site_without_the_guest": {"neighbours": "8 Si at a mean 2.58 Å and 2 Mo at a mean 3.15 Å"}, "guest_to_neighbours_A": {"Ta": [2.49, 2.49, 2.5], "N": [3.21]}, "largest_move_of_the_host_A": 0.06, "guest_Bader_charge_e": -1.09, "change_in_work_function_eV": 0.21, "segregation_energy_eV": -7.05}, "change_in_work_of_separation_eV_per_guest": {"r²SCAN": -3.14, "PBEsol": -2.83, "RPBE": -3.0}, "at_this_coverage": {"r²SCAN": {"J_m2": -0.71, "percent_of_the_clean_work": -15.5}}, "agreement": "The methods agree on the sign. In r²SCAN, PBEsol and RPBE it lowers the work of separation of the interface. They span 0.31 eV, or 10% of the largest."}, "notes_on_the_results": {"doubts": ["In r²SCAN, on the faces, the cell without the guest is magnetic, which may be an artefact.", "The clean MoSi2 parts more easily within itself, so this isn't where the joint would break, and its own atoms may also gain by staying on the other face."]}}, "structure": {"about": "The lowest form at the interface, relaxed in r²SCAN, in Å, from the guest outwards. The interface is normal to z.", "cell": [[9.035, 0.0, 0.0], [4.496, 7.837, 0.0], [-0.118, 0.205, 24.664]], "atoms": "P 0.00 0.00 0.00; Si 0.73 1.01 -1.95; Si 1.98 -1.17 0.63; Si -1.54 -0.32 -1.89; Mo 0.72 -1.66 -1.87; Si 1.99 1.58 0.66; Ta -0.35 0.14 2.67; Si -0.37 -2.60 0.67; Si -0.49 3.01 0.56; Si -2.73 1.66 0.56; Si -2.95 -1.25 0.67; Mo -1.56 2.27 -1.87; Si 2.99 -0.35 -1.88; Si -1.53 -2.97 -1.85; Ta 2.61 0.15 2.81; Ta 1.16 -2.42 2.81; Ta 1.04 2.77 2.77; Mo 1.83 -3.63 0.30; Si 0.71 3.56 -1.87; Mo 4.09 0.27 0.37; Ta -1.89 -2.38 2.79; Mo -0.41 0.33 -4.14; Mo 2.95 2.25 -1.92; Si -3.80 0.96 -1.85; Ta -1.85 2.76 2.79; Ta -3.34 0.18 2.77; N 1.10 1.02 4.20; Mo -3.75 -1.64 -1.87; N -0.38 -1.56 4.21; Mo -2.64 -3.73 0.38; Si 1.84 -0.99 -4.14; N -1.87 1.02 4.20; Si -0.39 -2.28 -4.13; Si 1.87 1.64 -4.20; Si 4.14 2.85 0.10; Si -2.66 -0.99 -4.18; Si -0.42 2.93 -4.15; Si -2.65 1.64 -4.15; N 2.65 -1.58 4.22; Si -4.98 -2.40 0.08; N -0.38 3.65 4.22; Ta 4.11 2.79 2.64; Ta -0.38 0.15 5.61; N -3.39 -1.58 4.21; Mo 1.87 -3.60 -4.16; Mo 4.11 0.32 -4.14; N 4.13 1.03 4.18; Ta -4.87 -2.42 2.63; Mo -2.66 -3.59 -4.14; N 2.61 3.64 4.18; Ta 2.63 0.15 5.63; Ta 1.13 -2.46 5.62; Ta 1.12 2.76 5.62; Ta -1.88 -2.47 5.62; Si 4.08 2.92 -4.15; Ta -1.90 2.76 5.61; Si 0.71 1.00 -6.44; Ta -3.40 0.15 5.61; Si -1.51 -0.29 -6.44; Mo 0.73 -1.61 -6.40; Si 5.24 3.58 -1.95; Si -4.89 -2.27 -4.16; Mo -1.53 2.31 -6.42; Si -6.08 -2.98 -1.97; Si 3.01 -0.29 -6.41; Si -1.54 -2.92 -6.40; N 1.12 1.00 7.06; N -0.39 -1.60 7.05; N -1.89 1.00 7.04; Si 0.72 3.62 -6.41; Mo 2.98 2.31 -6.42; Ta 4.12 2.76 5.58; Si -3.79 1.00 -6.41; Mo -3.78 -1.60 -6.41; N 2.64 -1.60 7.05; Ta -4.89 -2.46 5.60; N 5.63 3.65 4.18; N -0.39 3.62 7.04; N -3.40 -1.61 7.05; N 4.13 1.01 7.04; N 2.61 3.62 7.05; Ta -0.39 0.12 8.49; Mo -0.40 0.37 -8.68; Si 1.83 -0.95 -8.63; Ta 1.12 -2.48 8.46; Ta 2.63 0.12 8.50; Si -0.37 -2.22 -8.63; Ta 1.11 2.73 8.49; Si 1.86 1.70 -8.70; Si 5.25 3.62 -6.44; Ta -1.89 -2.49 8.51; Ta -1.91 2.74 8.45; Ta -3.40 0.12 8.48; Si -2.67 -0.93 -8.70; Si -0.40 2.98 -8.72; Si -2.64 1.69 -8.74; Si -6.05 -2.93 -6.44; Mo 1.88 -3.55 -8.70; Mo 4.13 0.39 -8.67; N 5.62 3.62 7.03; Mo -2.66 -3.54 -8.66; Ta 4.11 2.74 8.45; N 1.12 0.98 9.90; N -0.38 -1.63 9.92; Si 4.12 2.99 -8.71; Ta -4.90 -2.49 8.48; N -1.90 0.99 9.88; Si -4.91 -2.23 -8.70; N 2.65 -1.64 9.89; N -0.41 3.58 9.88; N -3.41 -1.63 9.94; N 4.13 0.96 9.89; N 2.60 3.57 9.92; Mo 0.70 -1.57 -10.91; Si 0.80 0.98 -11.03; Si 2.96 -0.27 -10.70; Si -1.55 -0.31 -11.02; Si -1.47 -2.87 -10.71; Mo -1.41 2.29 -10.94; Ta -0.36 0.18 11.34; Mo 2.98 2.41 -10.93; Ta 1.14 -2.49 11.29; Si 0.77 3.77 -11.02; Mo -3.83 -1.53 -10.92; Ta 1.06 2.64 11.37; Ta 2.66 0.10 11.44; Ta -2.02 2.80 11.24; Si 2.91 -2.83 -11.06; Ta -3.35 0.10 11.34; N 5.57 3.61 9.82; Ta -1.88 -2.53 11.45; Si 5.19 1.11 -11.05; Ta 4.10 2.69 11.28; Ta -4.89 -2.56 11.34; Si 5.30 3.65 -11.16"}, "run_times": ["relaxations with the learned potential PET-MAD, which propose the guest's sites, 3 runs (81 to 135 atoms): 71 to 325 s each on 16 vCPUs (AMD EPYC).", "r²SCAN relaxation, 12 runs (81 to 135 atoms): 45 to 2,077 s each on 8 vCPUs (AMD EPYC, AMD EPYC 9755, Intel Xeon).", "r²SCAN single point, with a search for lower electronic states, in the DFT code, 4 runs (81 atoms): 231 to 382 s each on 8 vCPUs (AMD EPYC).", "PBEsol stresses of the perfect crystal, for its lattice, in the DFT code (3 atoms): 20 s on 16 vCPUs (AMD EPYC).", "PBEsol single point, with a search for lower electronic states, in the DFT code, 4 runs (81 atoms): 78 to 535 s each on 8 vCPUs (AMD EPYC, Intel Xeon).", "RPBE stresses of the perfect crystal, for its lattice, in the DFT code (3 atoms): 19 s on 16 vCPUs (AMD EPYC).", "RPBE single point, with a search for lower electronic states, in the DFT code, 4 runs (81 atoms): 99 to 211 s each on 8 vCPUs (AMD EPYC, Intel Xeon).", "r²SCAN single point, with a search for lower electronic states, in the DFT code (135 atoms): 815 s on 16 vCPUs (AMD EPYC).", "r²SCAN single point, with a search for lower electronic states, in the DFT code, 8 runs (135 to 432 atoms): 44 to 139 s each on one H100.", "PBEsol single point, with a search for lower electronic states, in the DFT code, 5 runs (135 to 432 atoms): 20 to 68 s each on one H100.", "PBEsol single point, with a search for lower electronic states, in the DFT code, 2 runs (135 atoms): 23 to 97 s each on one H200.", "RPBE single point, with a search for lower electronic states, in the DFT code, 5 runs (135 to 432 atoms): 19 to 72 s each on one H100.", "RPBE single point, with a search for lower electronic states, in the DFT code, 2 runs (135 atoms): 31 to 83 s each on one H200.", "r²SCAN relaxation, in which at least one calculation stopped for want of memory, 3 runs: 644 to 2,784 s each on 8 vCPUs (AMD EPYC, Intel Xeon).", "r²SCAN relaxation (135 atoms): 16 s on one H200.", "r²SCAN relaxation, 3 runs (135 to 432 atoms): 14 to 21 s each on one H100.", "r²SCAN single point, with a search for lower electronic states, in the DFT code (135 atoms): 166 s on one H200.", "rev-vdW-DF2 stresses of the perfect crystal, for its lattice, in the DFT code (3 atoms): 36 s on 16 vCPUs (Intel Xeon).", "rev-vdW-DF2 single point, with a search for lower electronic states, in the DFT code, 2 runs (81 atoms): 89 to 112 s each on 8 vCPUs (AMD EPYC).", "rev-vdW-DF2 single point, with a search for lower electronic states, in the DFT code, 2 runs (432 atoms): 25 to 34 s each on one H100."]}